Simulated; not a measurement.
{"formula": "Sr2GaTiS5", "space_group": "Cmc2_1", "property": "band gap", "method": {"name": "HSE06, without phonons or spin–orbit coupling", "program": "dft", "known_error": "In our tests on 44 magnetic insulators of 3d metals, HSE06 missed the measured gap, mostly an edge of absorption, by 0.7 eV on average, and was usually too wide."}, "notes": ["HSE06's band edges were sought on its k-mesh, at points where the ground state's bands lie at or near their edges, and where its own levels pointed to a narrower gap. So a place that symmetry doesn't fix is usually taken from those bands, and is only rough.", "HSE06 can hold up moments and open a false gap in a compound that is really a metal, as many with one d electron or a mixed valence are.", "Coordinates of k are in the reciprocal axes of the conventional cell.", "The remaining notes are on the crystal's structure and ground state.", "r²SCAN can choose the wrong magnetic order, or give one to a crystal that really has none."], "structure": {"cell": {"a": 3.86, "b": 17.208, "c": 12.13}, "sites": [["Sr", "4a", 0, 0.1195, 0], ["Sr", "4a", 0, 0.1333, 0.3757], ["Ga", "4a", 0, 0.4387, 0.2493], ["Ti", "4a", 0, 0.2136, 0.6626], ["S", "4a", 0, 0.0539, 0.6434], ["S", "4a", 0, 0.2921, 0.0325], ["S", "4a", 0, 0.3106, 0.3075], ["S", "4a", 0, 0.3495, 0.6829], ["S", "4a", 0, 0.5013, 0.4089]], "relaxed_in": "r²SCAN", "starting_structure": "a calculated one from the Alexandria database"}, "values": {"band_gap_eV": 2.25, "gap_type": "indirect", "valence_top_at": "near k = (0.3, 0.5, 0.5)", "conduction_bottom_at": "Γ", "least_direct_gap_eV": 2.45, "least_direct_gap_at": "near k = (0.3, 0.5, 0.5)", "sizes_of_the_largest_moments_within_atomic_spheres_μB": {"Ti": 0.81}}, "ground_state": {"method": "r²SCAN", "program": "dft", "energy_above_hull_meV_per_atom": 42, "band_gap_eV": 0.67, "magnetic_order": "antiferromagnetic"}, "run_times": {"this_property": ["HSE06 single point with band energies (18 atoms, 20 k-points, bands at 7 k-points, spin-polarised): 1.9 min on 16 vCPUs (AMD EPYC)."]}}